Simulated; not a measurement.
{"formula": "Sr2Al7", "space_group": "P-3m1", "property": "Bader charges", "method": {"name": "r²SCAN, with Bader's analysis of the density", "program": "our DFT code", "known_error": "In our tests on over 100 crystals, our DFT code's and VASP's mean charges of an element differed by 0.01 e in the median, and by about 0.3 e at most, in perchlorates, where our DFT code's match a calculation with all the electrons."}, "notes": ["Sites are numbered by element in the order of the structure's list, and are given only where an element's atoms differ by 0.05 e or more.", "A Bader charge is not an oxidation state: in a salt it's usually smaller, and in an alloy it also counts how the atoms share the space.", "Our own script averages the atoms' charges, and gives any maximum of the density on a bond between two like atoms of a non-metal or metalloid to those atoms.", "Electrons between the atoms, as in an electride, count as an atom's unless the density has a maximum there."], "values": {"mean_charges_e": {"Sr": 1.24, "Al": -0.36}, "charges_of_unlike_sites_e": {"Al1": -0.05, "Al2": -0.41}, "mean_basin_volumes_Å3": {"Sr": 19.2, "Al": 22.7}}, "structure": {"cell": {"a": 6.033, "c": 6.25}, "sites": [["Sr", "2d", "1/3", "2/3", 0.1319], ["Al", "1a", 0, 0, 0], ["Al", "6i", 0.1745, 0.8255, 0.6577]], "relaxed_in": "r²SCAN", "starting_structure": "a calculated one from the Open Quantum Materials Database"}, "ground_state": {"method": "r²SCAN", "program": "our DFT code", "energy_above_hull_meV_per_atom": 74, "magnetic_order": "none"}, "run_times": {"this_property": ["Our DFT code, r²SCAN single point with Bader charges (9 atoms, 486 k-points): 15 s on 4 vCPUs (AMD EPYC)."]}}